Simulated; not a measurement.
{"formula": "PdP2S6", "space_group": "C2", "property": "electronic permittivity and Born charges", "method": {"name": "HSE06 perturbation theory, with the ions held, on the structure from r²SCAN+rVV10", "program": "dft", "known_error": "In our tests of HSE06 on 19 crystals without moments, the electronic permittivity was typically 2% from the measured one, and at worst 35% too low."}, "notes": ["The indices and the reflectance, at normal incidence, hold well below the gap and above the vibrations, and the polarisability is by Clausius and Mossotti's relation. A single permittivity is a mean over directions, and the single index and the reflectance follow from the mean electronic permittivity. The principal indices are listed lowest first, and the birefringence is their spread.", "Tensors have x along a and y in the plane of a and b, and a Born tensor is that of the atom at its site's listed position, with a row for each direction of the field. An element's sites are numbered in the structure's order.", "The structure's stability wasn't tested in HSE06."], "caution": "Some of these results are doubtful; see the notes after them.", "structure": {"cell": {"a": 5.796, "b": 10.041, "c": 6.71, "beta": 106.09}, "sites": [["Pd", "2a", 0, 0, 0], ["P", "4c", 0.0541, 0.6668, 0.1678], ["S", "4c", 0.2357, 0.8402, 0.2465], ["S", "4c", 0.2389, 0.1591, 0.244], ["S", "4c", 0.2406, 0.0012, 0.7556]], "relaxed_in": "r²SCAN+rVV10", "starting_structure": "a calculated one from the Alexandria database"}, "values": {"electronic_permittivity": 8.91, "refractive_index": 2.98, "principal_refractive_indices": [2.321, 3.258, 3.275], "birefringence": 0.953, "reflectance_below_the_gap": 0.248, "electronic_polarisability_Å3_per_formula_unit": 32.5, "electronic_permittivity_tensor": [[10.6, 0, -0.08], [0, 10.7, 0], [-0.08, 0, 5.39]], "born_charges_e": [{"site": "Pd", "mean": 0.88, "tensor": [[0.99, 0, 0.02], [0, 0.98, 0], [-0.03, 0, 0.68]]}, {"site": "P", "mean": 1.94, "tensor": [[2.8, -2.04, -0.04], [1.98, 2.75, -0.07], [-0.08, 0.07, 0.26]]}, {"site": "S1", "mean": -0.82, "tensor": [[-0.35, 0.77, -0.73], [-0.43, -1.85, 0.48], [-0.16, 0.3, -0.25]]}, {"site": "S2", "mean": -0.81, "tensor": [[-1.33, -0.11, 0.05], [-1.27, -0.82, -0.85], [-0.11, -0.29, -0.28]]}, {"site": "S3", "mean": -0.75, "tensor": [[-1.62, -1.15, 0.72], [0.06, -0.57, -0.38], [0.36, 0.03, -0.07]]}]}, "ground_state": {"method": "r²SCAN+rVV10", "program": "dft", "energy_above_hull_meV_per_atom": 48, "magnetic_order": "none"}, "notes_on_the_results": {"notes": ["Light that passes straight through the layers has indices of 3.257 and 3.275, which differ by 0.018.", "Where the gap without exact exchange is narrow or closed, as it is here, HSE06's electronic permittivity can be far off.", "The remaining notes are on the crystal's structure and ground state.", "At its size, the gap in r²SCAN+rVV10 is typically 20 to 40% too narrow, by our tests, and can be under half the real one."]}, "run_times": {"this_property": ["HSE06 single point (9 atoms, 48 k-points): 12 s on 16 vCPUs (AMD EPYC).", "HSE06 DFPT permittivity and Born charges with their ground state (9 atoms, 48 k-points, 144-point k-mesh for the field's response in a reduced basis, 192-point k-mesh for the sum of the electric susceptibility, 2×2×2 k-mesh for the exact exchange in that response): 17 min on 32 vCPUs (Intel Xeon).", "Together these used 8.9 vCPU-hours."]}}